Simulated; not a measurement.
{"formula": "Sr2CuAu", "space_group": "P2_1/m", "property": "relaxed structure and formation energy", "method": {"name": "r²SCAN", "program": "dft", "known_error": "On alloys and other crystals with few anions or none in our tests, it missed measured formation enthalpies by 0.05 eV per atom and volumes by 1.5% on average. Its competing phases and elements may have used any of our builds. Put on one zero, their energies agreed within 0.13 meV per atom in nine of ten, but about one magnetic run in fifty ended in another state."}, "notes": ["A learned potential took the relaxation's first steps, and DFT finished it. No distortion of lower symmetry was looked for, except any that an order of spins or orbitals brings, so the crystal may be unstable against one.", "The values with spin–orbit coupling rest on a further run, with no atom moved. All the others leave it out.", "The hull is built from a list of measured and predicted phases of these elements, in the same method. Most of those were relaxed by a learned potential and then loosely by DFT, which in a few left the potential's cell as it was.", "In our tests the cohesive energies of 22 transition metals missed by 0.4 eV per atom on average, and a compound carries its elements' errors in proportion.", "The states at the Fermi level are averaged over about 0.1 eV.", "A label such as Sr1 counts that element's sites, in the structure's order.", "The formation energy is relative to fcc Sr (ferromagnetic in r²SCAN, unlike the real metal; the moments lower that metal by about 8 meV per Sr atom), fcc Cu and fcc Au.", "Our list of phases has no other structure of this formula, so none was compared."], "structure": {"cell": {"a": 6.161, "b": 4.526, "c": 8.79, "beta": 109.68}, "sites": [["Sr", "2e", 0.2097, 0.25, 0.4295], ["Sr", "2e", 0.7117, 0.25, 0.9299], ["Cu", "2e", 0.6601, 0.25, 0.28], ["Au", "2e", 0.155, 0.25, 0.7812]], "relaxed_in": "r²SCAN", "before_relaxation": {"source": "a calculated one from the Alexandria database", "space_group": "P2_1/m", "cell": {"a": 6.233, "b": 4.528, "c": 8.891, "beta": 109.81}, "sites": [["Sr", "2e", 0.2098, 0.25, 0.4299], ["Sr", "2e", 0.711, 0.25, 0.9297], ["Cu", "2e", 0.6548, 0.25, 0.2821], ["Au", "2e", 0.1521, 0.25, 0.7825]]}}, "values": {"formation_energy_eV_per_atom": -0.438, "energy_above_hull_meV_per_atom": 20, "cohesive_energy_eV_per_atom": 3.16, "band_gap_eV": 0.0, "states_at_fermi_level_per_eV_per_atom": 0.57, "unenhanced_sommerfeld_coefficient_mJ_per_K2_per_mol_of_atoms": 1.35, "density_g_per_cm3": 6.27, "volume_Å3_per_atom": 28.85, "magnetic_order": "none", "formation_energy_with_spin_orbit_eV_per_atom": -0.444, "band_gap_with_spin_orbit_eV": 0.0, "states_at_fermi_level_with_spin_orbit_per_eV_per_atom": 0.58, "dimensions_of_bonding": 3, "is_polar": false, "nearest_neighbours_Å": {"Cu–Au": 2.67, "Sr–Cu": 3.19}, "neighbours": {"Sr1": "4 Cu (1 at 3.19, 2 at 3.30 and 1 at 3.45 Å), 3 Au (1 at 3.22 and 2 at 3.29 Å) and 6 Sr (2 at 3.94, 2 at 4.05 and 2 at 4.06 Å)", "Sr2": "3 Cu (1 at 3.20 and 2 at 3.31 Å), 4 Au (1 at 3.23, 2 at 3.29 and 1 at 3.40 Å) and 6 Sr (2 at 3.95, 2 at 4.04 and 2 at 4.05 Å)", "Cu": "2 Au at 2.67 Å (116° apart) and 7 Sr at 3.19 to 3.45 Å", "Au": "2 Cu at 2.67 Å (116° apart) and 7 Sr at 3.22 to 3.40 Å"}, "lowest_mixture_of_other_formulas": [{"formula": "Sr3Au2", "space_group": "R-3", "share_of_atoms": 0.625, "formation_energy_eV_per_atom": -0.693, "structure_is_from": "the Materials Project"}, {"formula": "SrCu3", "space_group": "R-3m", "share_of_atoms": 0.25, "formation_energy_eV_per_atom": -0.062, "structure_is_from": "OQMD"}, {"formula": "SrCu", "space_group": "P6_3/mmc", "share_of_atoms": 0.125, "formation_energy_eV_per_atom": -0.076, "structure_is_from": "the Materials Project"}], "energy_above_that_mixture_meV_per_atom": 20}, "notes_on_the_results": {"notes": ["The relaxed crystal is itself among the listed phases, one from Alexandria.", "No lower state came from starting with parallel or opposed spins."]}, "run_times": {"relaxation_and_ground_state": ["The learned potential PET-MAD, first guess at the structure, which DFT may not use (8 atoms): 12 s on 4 vCPUs (AMD EPYC).", "r²SCAN single point, 9 runs (8 atoms): from 11 s (144 k-points, light settings) to 43 s (150 k-points, spin-polarised, light settings) on 4 vCPUs (AMD EPYC), summing to 3.7 min.", "r²SCAN single point, 3 runs: from 11 s (8 atoms, 378 k-points) to 25 s (16 atoms, 72 k-points, spin-polarised, light settings) on 16 vCPUs (AMD EPYC), summing to 57 s.", "r²SCAN relaxation, 2 runs (8 atoms, 4 steps): 13 s (180 k-points) and 19 s (378 k-points) on 16 vCPUs (AMD EPYC).", "r²SCAN single point with band energies (8 atoms, 200 k-points, bands at 272 k-points): 7 s on 16 vCPUs (AMD EPYC).", "r²SCAN single point with density of states (8 atoms, 96 k-points, 768-point k-mesh for the density of states): 10 s on 16 vCPUs (AMD EPYC).", "r²SCAN+SOC single point with density of states (8 atoms, 96 k-points, 768-point k-mesh for the density of states): 42 s on 16 vCPUs (AMD EPYC).", "Together these used 55 vCPU-minutes."]}}